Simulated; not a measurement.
{"formula": "KBCl4", "space_group": "P2_1/m", "property": "Bader charges", "method": {"name": "r²SCAN+rVV10, with Bader's analysis of the density", "program": "our DFT code", "known_error": "In our tests on over 100 crystals, our DFT code's and VASP's mean charges of an element differed by 0.01 e in the median, and by about 0.3 e at most, in perchlorates, where our DFT code's match a calculation with all the electrons."}, "notes": ["A Bader charge is not an oxidation state: in a salt it's usually smaller, and in an alloy it also counts how the atoms share the space.", "Our own script averages the atoms' charges, and gives any maximum of the density on a bond between two like atoms of a non-metal or metalloid to those atoms.", "The remaining notes are on the crystal's structure and ground state.", "The gap of a halide in r²SCAN+rVV10 is typically 25 to 35% too narrow, by our tests."], "caution": "The crystal's structure or ground state is in some doubt; see the notes after the results.", "values": {"mean_charges_e": {"K": 0.88, "B": 2.05, "Cl": -0.73}, "mean_basin_volumes_Å3": {"K": 20.9, "B": 2.5, "Cl": 32.0}}, "structure": {"cell": {"a": 5.892, "b": 9.005, "c": 6.028, "beta": 98.04}, "sites": [["K", "2e", 0.1272, 0.25, 0.2257], ["B", "2e", 0.612, 0.25, 0.7283], ["Cl", "2e", 0.2978, 0.25, 0.7423], ["Cl", "2e", 0.6561, 0.25, 0.4289], ["Cl", "4f", 0.2545, 0.5832, 0.1261]], "relaxed_in": "r²SCAN+rVV10", "starting_structure": "a calculated one from the Open Quantum Materials Database"}, "ground_state": {"method": "r²SCAN+rVV10", "program": "our DFT code", "energy_above_hull_meV_per_atom": 12, "magnetic_order": "none"}, "notes_on_the_results": {"notes": ["The basins leave out 4% of the cell, where the density is under 0.001 electrons per bohr³.", "The remaining notes are on the crystal's structure and ground state.", "The crystal lies 12 meV per atom above another structure of this formula, one from our own calculations in space group I-42m."]}, "run_times": {"this_property": ["Our DFT code, r²SCAN+rVV10 single point with Bader charges (12 atoms, 120 k-points): 8 s on 16 vCPUs (AMD EPYC)."]}}